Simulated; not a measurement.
{"subject": "A step of wet etching: the Sn–O bond of Sn(CH₃)(OH)₂–OSn(OH)₂CH₃, attacked in water by water, helped by NH₃, with 3 further water molecules", "context": "The cluster is a free molecule that stands for one site of a tin-oxo resist, with no lattice to hold it. A metal starts with at most four neighbours here, fewer than it has in many solids, and so may react far more easily than its film. Its levels include its uptake of water, which is taken to be fast, so they aren't like for like with a nonmetal's. It can take up only the case's own few waters, which it shares with any second metal, so it may still have too few. The etchant is met in ammonia and the SC-1 clean. Clusters and etchants are crossed systematically, so this needn't be a workable etch, and one step's rate isn't a film's etch rate.", "cluster_smiles": "[CH3][Sn]([OH])([OH])[O:2][Sn:1]([CH3])([OH])[OH]", "etchant_smiles": "[OH2:3].N", "numbered_atoms": "1 is the centre, 2 leaves it, and 3 or an atom like it attacks. Protons on N, O, S and halogens are free to move, so the names are of the starting forms.", "total_charge": 0, "method": {"search": "A learned potential (OrbMol-v2), with a correction for the solvent that we fitted to DFT, searched at random for the complexes, intermediates and saddles, with protons passing directly or by way of the other molecules. It kept only paths on which the named etchant breaks the named bond, though a water may bind the centre too, and which leave the cluster's other bonds whole. So an attack by another of the molecules, on another bond or on a capping group may be faster. It also left out structures with a further bridge to a metal, which can be much lower. Most of that search ran on a quicker network that we taught to copy the potential, which then refined the lowest. A second search tried more of the waters on each metal, and other ways of sharing them and their protons, at the minima and saddles of the likelier paths, and a third did so again at those that then seemed to decide the barrier. DFT converged those that seemed clearly lower, and ωB97M-V chose among them. B3LYP-D4 binds each of a metal's ligands about 10 kJ/mol more weakly than ωB97M-V. That, and its liking for H₃O⁺, were then allowed for in choosing those forms, the paths and the side wells. All structures are closed shells, so no path by way of radicals, or of the solid's own electrons and holes, was searched.", "structures_and_vibrations": "B3LYP-D4 in PySCF, in a C-PCM continuum of water with SMD's radii (but at least 2 Å for metals), then converged the lowest candidates, followed each saddle downhill to both its ends by relaxations in short steps, and gave the vibrations, by differences of its forces. Its basis is def2-SVP on H to F, and def2-TZVP on heavier atoms without the main groups' f functions, with diffuse functions on N, chalcogens and halogens. Every structure, vibration and energy here is from DFT or beyond. ", "energies": "Final energies are single points by PySCF, in the def2-TZVPD basis with density fitting, in SMD's continuum of water at 25 °C, with SMD18's radii for Br and I and at least 2 Å for each metal. Elements past Kr have def2's scalar-relativistic core potentials, and there is no other relativity, no spin–orbit coupling and no counterpoise correction. The second continuum is C-PCM, with 1.2 times the van der Waals radii (1.32 Å for H, and at least 2.4 Å for metals) and no surface tensions. The values in a vacuum are on the same structures. There most ions with two or more negative charges don't bind their last electrons, which only the basis holds in. CCSD(T) is a composite estimate of its basis limit in a vacuum, with ωB97M-V's solvation energy added: Hartree–Fock in quadruple zeta, MP2's correlation extrapolated from triple and quadruple zeta (both by PySCF), and Psi4's DLPNO-CCSD(T) less its local MP2 in triple zeta, with its normal cut-offs, but for a tight one on pairs and looser ones on triples. The bases are jun-cc-pV(n+d)Z for H, B to F and Al to Cl, cc-pwCVnZ for the d block, and aug-cc-pwCVnZ less its highest diffuse shell for the heavier p block, with core potentials from Cu on. The d block's outer cores and the heavier p block's d shells are correlated, and other cores are frozen. On 14 small reactions of ours, the local approximation was 0.014 eV (0.6% of their mean size) from canonical CCSD(T) on average, and at most 0.04 eV (3%), and bound every complex a little too weakly.", "charges_and_bond_orders": "Charges, Wiberg's bond orders (both in intrinsic atomic orbitals) and frontier levels are ωB97M-V's in SMD. Atoms are numbered by their lines in that point's own structure, and angles are in degrees.", "free_energies": "A free energy adds to each method's energy the zero-point and thermal terms of a rigid rotor and harmonic oscillator, with Grimme's free-rotor entropy for soft modes, at 1 mol/L. Each state is the lowest arrangement that was found for it, with no symmetry number or entropy of conformers, so values are for one bond. Changes of conformer and of hydrogen bonds, the moves of protons away from an intermediate's centre or within the reactants' and products' complexes, and a metal's uptake of water are all taken to be fast.", "barriers_and_rates": "The barrier is the largest rise in free energy along the path, from the separate reactants, their complex, or any intermediate that is reached before that rise's top. B3LYP-D4, with estimated thermal terms, judges which minima off the path are so reached. But where such a minimum seemed deep enough to raise the barrier, and its way in lay within about 30 kJ/mol of that top, ωB97M-V at 25 °C settles it for all methods. Every method's barrier is along the path that is lowest by ωB97M-V, which needn't be its own lowest. Rates are Eyring's, with no tunnelling or recrossing. The continuum is that of pure water at 25 °C at every temperature, which is a rough stand-in for a hot or concentrated bath, and its own entropy is counted in the energy. Bringing molecules together costs a gas's entropy here, so a barrier from the separate reactants probably grows too fast with temperature, by roughly 15 kJ/mol in 100 K, and these rates give no reliable activation energy."}, "known_errors": "These calculations missed their check against measurements, in every method. On 31 measured rates of molecules in water, ωB97M-V's barriers are 13 kJ/mol (17%) off on average, which is over a hundredfold in rate. It orders 49 of 53 clearly different pairs of molecules' rates rightly, but its differences are about as far off as the measured ones are large. Against 19 etch rates of Si, Ge and their compounds, each taken as one site's barrier, it's 27 kJ/mol (30%) off, and orders only 16 of 21 clear pairs rightly, so it doesn't predict selectivities. Its 22 activation energies are 30 kJ/mol (51%) too low on average. No molecule tested an oxidation, fluoride's attack on Si, or any bond of Si or Ge but Si–O, and nothing tested HfO₂, ZrO₂, a low-k film or any III–V compound but AlN. For metals, ωB97M-V's barriers are 15 kJ/mol (29%) too low on average for eight exchanges on dissolved Al and Ga. Against nine etch rates of metals' oxides they are 44 (54%) too low, and order only 8 of 14 clear pairs rightly. Water's own path also runs in such a bath, so a barrier above water's doesn't mean that this etchant slows the step. In our own tests, three new searches in place of the one, with an earlier and less thorough way of following them up, moved 102 barriers by 4 kJ/mol (6%) on average, 13 of them by over 10, and by at most 26. Converging and vibrating the structures again in a triple-zeta basis on every atom moved 21 smaller cases' barriers by 1.2 kJ/mol (1.4%) on average, and by at most 4. The forces leave out the grid's response. Adding it, on a finer grid, moved 34 structures' free energies by 0.3 kJ/mol on average (0.4% of a typical barrier), and by at most 3.", "separate_reactants": {"about": "The zero of every level is the cluster alone at 1 mol/L, and the etchant together with its waters at 1 mol/L, each in the continuum. Its metal has taken up no more water there, so the other levels include any that it then binds.", "cluster": {"centre": "Sn6", "centre's_charge": 1.85, "centre's_neighbours": [{"atoms": "Sn6–O5", "group": "O(Sn), which leaves", "length_ang": 2.002, "bond_order": 0.67, "charge": -1.05, "hydrogen_bonds_accepted": 0}, {"atoms": "Sn6–C7", "group": "CH₃", "length_ang": 2.119, "bond_order": 0.88, "charge": -0.85, "angle_from_the_leaving_atom": 118}, {"atoms": "Sn6–O8", "group": "OH", "length_ang": 2.014, "bond_order": 0.66, "charge": -0.97, "hydrogen_bonds_accepted": 0, "angle_from_the_leaving_atom": 102}, {"atoms": "Sn6–O9", "group": "OH", "length_ang": 2.014, "bond_order": 0.66, "charge": -0.97, "hydrogen_bonds_accepted": 0, "angle_from_the_leaving_atom": 102}], "highest_filled_eV": -10.614, "lowest_empty_eV": 0.125}, "etchant_with_its_waters": {"molecules": "NH₃ + 4 H₂O", "highest_filled_eV": -10.638, "imaginary_modes_counted_as_real_per_cm": ["34i"]}}, "mechanism": "hydrolysis, in which the metal's uptake of water isn't counted as a step of its own", "lowest_path_found": [{"point": "the reactants' complex", "molecules": "Sn₂C₂H₁₃O₇⁻ + NH₄⁺ + 2 H₂O", "free_energy_at_25_C_kJ_per_mol": {"ωB97M-V": -33.0, "PBE0-D3(BJ)": -30.2, "r²SCAN-D4": -45.8, "LC-ωPBE-D3(BJ)": -34.8, "ωB97M-V in C-PCM": -43.2}, "energy_without_thermal_terms_by_ωB97M-V_kJ_per_mol": -112.5, "centre": "Sn6", "centre's_charge": 1.84, "centre's_neighbours": [{"atoms": "Sn6–O5", "group": "OH(Sn), which leaves", "length_ang": 2.213, "bond_order": 0.36, "charge": -0.89, "hydrogen_bonds_accepted": 0}, {"atoms": "Sn6–C7", "group": "CH₃", "length_ang": 2.134, "bond_order": 0.82, "charge": -0.88, "angle_from_the_leaving_atom": 92}, {"atoms": "Sn6–O8", "group": "OH", "length_ang": 2.079, "bond_order": 0.55, "charge": -1.0, "hydrogen_bonds_accepted": 0, "angle_from_the_leaving_atom": 170}, {"atoms": "Sn6–O9", "group": "OH", "length_ang": 2.042, "bond_order": 0.58, "charge": -0.92, "hydrogen_bonds_accepted": 1, "angle_from_the_leaving_atom": 80}, {"atoms": "Sn6–O13", "group": "OH", "length_ang": 2.028, "bond_order": 0.61, "charge": -0.92, "hydrogen_bonds_accepted": 1, "angle_from_the_leaving_atom": 87}]}, {"point": "saddle 1", "what": "Between the two ends of its descents, Sn6–O5 breaks.", "unstable_mode_per_cm": "74i", "that_mode_mostly_changes": ["O5–Sn6"], "free_energy_at_25_C_kJ_per_mol": {"ωB97M-V": 0.3, "PBE0-D3(BJ)": 8.0, "r²SCAN-D4": -14.8, "LC-ωPBE-D3(BJ)": 1.8, "ωB97M-V in C-PCM": -11.5}, "energy_without_thermal_terms_by_ωB97M-V_kJ_per_mol": -76.0, "centre": "Sn6", "centre's_charge": 1.82, "centre's_neighbours": [{"atoms": "Sn6–O5", "group": "OH(Sn), which leaves", "length_ang": 2.698, "bond_order": 0.13, "charge": -0.89, "hydrogen_bonds_accepted": 0}, {"atoms": "Sn6–C7", "group": "CH₃", "length_ang": 2.151, "bond_order": 0.77, "charge": -0.9, "angle_from_the_leaving_atom": 176}, {"atoms": "Sn6–O8", "group": "OH", "length_ang": 2.133, "bond_order": 0.46, "charge": -0.9, "hydrogen_bonds_accepted": 1, "angle_from_the_leaving_atom": 84}, {"atoms": "Sn6–O12", "group": "OH", "length_ang": 2.101, "bond_order": 0.5, "charge": -0.93, "hydrogen_bonds_accepted": 1, "angle_from_the_leaving_atom": 78}, {"atoms": "Sn6–O13", "group": "OH", "length_ang": 2.062, "bond_order": 0.56, "charge": -0.93, "hydrogen_bonds_accepted": 1, "angle_from_the_leaving_atom": 77}, {"atoms": "Sn6–O14", "group": "OH", "length_ang": 2.074, "bond_order": 0.54, "charge": -0.97, "hydrogen_bonds_accepted": 0, "angle_from_the_leaving_atom": 70}]}, {"point": "the products' complex", "molecules": "SnCH₉NO₃ + SnCH₈O₄ + 2 H₂O", "free_energy_at_25_C_kJ_per_mol": {"ωB97M-V": -18.3, "PBE0-D3(BJ)": -14.7, "r²SCAN-D4": -28.8, "LC-ωPBE-D3(BJ)": -19.3, "ωB97M-V in C-PCM": -22.0}, "energy_without_thermal_terms_by_ωB97M-V_kJ_per_mol": -96.4, "centre": "Sn6", "centre's_charge": 1.84, "centre's_neighbours": [{"atoms": "Sn6–O5", "group": "OH(Sn), which leaves", "length_ang": 3.807, "bond_order": 0, "charge": -0.91, "hydrogen_bonds_accepted": 1}, {"atoms": "Sn6–C7", "group": "CH₃", "length_ang": 2.127, "bond_order": 0.84, "charge": -0.87}, {"atoms": "Sn6–O8", "group": "OH₂", "length_ang": 2.392, "bond_order": 0.24, "charge": -0.76, "hydrogen_bonds_accepted": 0}, {"atoms": "Sn6–O9", "group": "OH", "length_ang": 2.008, "bond_order": 0.65, "charge": -0.91, "hydrogen_bonds_accepted": 1}, {"atoms": "Sn6–O13", "group": "OH", "length_ang": 2.036, "bond_order": 0.59, "charge": -0.91, "hydrogen_bonds_accepted": 1}, {"atoms": "Sn6–O14", "group": "OH", "length_ang": 2.05, "bond_order": 0.59, "charge": -0.98, "hydrogen_bonds_accepted": 0}]}], "barrier": {"at_25_C_kJ_per_mol": {"ωB97M-V": 33.3, "PBE0-D3(BJ)": 38.2, "r²SCAN-D4": 31.0, "LC-ωPBE-D3(BJ)": 36.6, "ωB97M-V in C-PCM": 31.6}, "range_over_the_methods_kJ_per_mol": 7.2, "that_range_as_percent_of_ωB97M-V's_barrier": 22, "by_ωB97M-V_it_runs": "from the reactants' complex to saddle 1", "its_parts_by_ωB97M-V_kJ_per_mol": {"energy_in_a_vacuum": 31.0, "the_continuum": 5.6, "zero_point_energy": -4.8, "thermal_enthalpy": -1.7, "minus_T_times_entropy": 3.3}, "the_same_rise_by_the_structures'_B3LYP-D4_kJ_per_mol": 38.8}, "rates": [{"celsius": 25, "barrier_by_ωB97M-V_kJ_per_mol": 33.3, "log10_of_the_rate_per_second_with_1_mol_per_L_of_etchant": {"ωB97M-V": 7.0, "PBE0-D3(BJ)": 6.1, "r²SCAN-D4": 7.4, "LC-ωPBE-D3(BJ)": 6.4, "ωB97M-V in C-PCM": 7.2}}, {"celsius": 80, "barrier_by_ωB97M-V_kJ_per_mol": 33.7, "log10_of_the_rate_per_second_with_1_mol_per_L_of_etchant": {"ωB97M-V": 7.9, "PBE0-D3(BJ)": 7.2, "r²SCAN-D4": 8.2, "LC-ωPBE-D3(BJ)": 7.4, "ωB97M-V in C-PCM": 8.1}}], "net_reaction": {"about": "That bond's reaction with the neutral reagent, between separate molecules in the continuum with no explicit water, each at 1 mol/L but for water, which is pure. Against eight measured equilibria, ωB97M-V's net reactions are 28 kJ/mol (109%) too favourable for the four in which HF replaces a borate's OH, and 6 (47%) off on average for the rest.", "smiles": "O + [CH3][Sn]([OH])([OH])[O][Sn]([CH3])([OH])[OH] >> [CH3][Sn]([OH])([OH])[OH] + [CH3][Sn]([OH])([OH])[OH]", "free_energy_at_25_C_kJ_per_mol": {"ωB97M-V": -11.7, "PBE0-D3(BJ)": -11.6, "r²SCAN-D4": -9.1, "LC-ωPBE-D3(BJ)": -14.0, "CCSD(T)": -6.3, "ωB97M-V in C-PCM": -7.2}, "energy_without_thermal_terms_by_ωB97M-V_kJ_per_mol": 26.2}, "starts_in_the_search": 12407, "series": ["Sn(OH)–OSn(OH)₂CH₃, with OH or CH₃ on the centre, in which what changes is the number of CH₃ groups on the centre", "Sn(CH₃)(OH)₂–OSn(OH)₂CH₃ with each etchant"], "structures_ang": {"the separate cluster": ["C 0.478 3.279 -1.339", "Sn 0.606 1.478 -0.224", "O 2.333 0.437 -0.178", "O 0.247 1.536 1.766", "O -0.559 -0.029 -0.794", "Sn -0.592 -1.748 0.231", "C -1.932 -3.265 -0.394", "O 1.352 -2.274 0.199", "O -0.909 -1.100 2.112", "H 0.717 3.039 -2.384", "H 1.204 3.986 -0.918", "H -0.548 3.657 -1.242", "H 3.039 0.895 0.306", "H -0.329 2.275 2.018", "H -1.854 -4.095 0.322", "H -2.945 -2.843 -0.394", "H -1.639 -3.589 -1.401", "H 1.882 -1.450 0.131", "H -0.551 -0.188 2.183"], "the reactants' complex": ["C 0.564 3.070 2.348", "Sn 0.412 1.104 1.528", "O -1.360 0.100 1.431", "O 1.839 0.106 0.507", "O -0.216 1.882 -0.434", "Sn -0.599 0.799 -2.326", "C -1.432 2.537 -3.241", "O -0.727 -0.468 -3.969", "O 1.415 0.510 -2.156", "O -0.543 -2.979 -1.499", "N 1.327 -2.612 0.602", "O 1.006 -0.040 3.189", "O -1.623 -0.562 -1.225", "O 0.211 -2.572 3.231", "H -0.334 3.635 2.063", "H 0.647 2.996 3.440", "H 1.459 3.549 1.927", "H 0.458 -1.599 3.270", "H 1.768 0.272 -0.467", "H -2.267 2.895 -2.622", "H -1.784 2.276 -4.247", "H -0.650 3.307 -3.294", "H -0.560 -1.388 -3.715", "H 1.711 -0.170 -2.781", "H 0.649 -2.838 -0.160", "H -1.001 -2.093 -1.409", "H -0.851 2.606 -0.321", "H 2.161 -3.198 0.512", "H -1.237 -3.642 -1.366", "H 0.803 0.426 4.014", "H 1.588 -1.591 0.541", "H -1.584 -0.347 -0.260", "H -0.756 -2.592 3.266", "H 0.884 -2.767 1.532", "H -1.377 -0.612 2.090"], "saddle 1": ["C 3.691 -2.225 0.243", "Sn 2.126 -0.784 0.326", "O 2.772 0.717 -0.946", "O 1.814 0.569 1.798", "O 0.389 -0.812 -0.701", "Sn -1.958 -0.058 0.395", "C -3.887 0.533 1.142", "O -1.210 -1.066 2.118", "O -0.600 1.524 -3.519", "O 1.024 -2.199 1.825", "N 0.777 2.582 -1.246", "O -2.152 0.655 -1.572", "O -0.728 1.544 0.809", "O -2.130 -1.967 -0.396", "H 4.085 -2.358 1.260", "H 3.266 -3.168 -0.127", "H 4.471 -1.856 -0.435", "H 3.676 0.997 -0.740", "H 1.647 0.136 2.649", "H -4.673 0.068 0.529", "H -3.975 1.628 1.079", "H -3.997 0.213 2.188", "H 0.081 -1.786 1.970", "H -1.219 1.168 -2.812", "H 0.115 2.284 -0.478", "H 0.888 -3.094 1.474", "H -1.111 -0.441 2.852", "H 1.637 1.981 -1.159", "H 0.331 2.392 -2.165", "H -0.022 -1.693 -0.750", "H -2.903 0.205 -1.988", "H 0.080 1.237 1.273", "H -2.170 -2.608 0.330", "H 1.013 3.573 -1.160", "H -1.145 2.108 -4.065"], "the products' complex": ["C -0.149 -2.142 3.586", "Sn -0.048 -0.919 1.843", "O 0.380 1.078 1.938", "O 1.927 -1.251 1.169", "O -0.733 -1.599 0.073", "Sn 1.008 0.978 -2.122", "C 2.502 1.984 -3.254", "O 2.654 0.675 -0.413", "O -0.023 1.885 -0.656", "O -2.720 1.631 -0.402", "N -2.183 -0.107 2.072", "O -2.944 -1.003 -1.295", "O 0.932 -1.053 -2.018", "O -0.589 1.043 -3.405", "H 0.811 -2.655 3.727", "H -0.958 -2.872 3.445", "H -0.371 -1.496 4.447", "H 1.337 1.195 2.052", "H 2.535 -1.336 1.920", "H 3.303 1.267 -3.480", "H 2.044 2.356 -4.180", "H 2.895 2.815 -2.654", "H 3.516 0.441 -0.791", "H 0.230 1.622 0.263", "H 2.413 -0.084 0.225", "H -2.910 0.743 -0.778", "H -2.403 0.571 1.326", "H -2.315 0.363 2.971", "H -2.878 -0.856 2.015", "H 1.784 -1.415 -1.723", "H -3.687 -1.519 -0.948", "H -0.077 -1.468 -0.658", "H -1.747 1.748 -0.548", "H -2.157 -1.266 -0.738", "H -1.380 0.645 -3.010"]}, "run_times": ["search by a learned potential (OrbMol-v2) plus a model of solvation (35 atoms): 588 s on 32 vCPUs (AMD EPYC).", "convergence of saddles, with the descents to their ends, by B3LYP-D4 in C-PCM water, in PySCF, 2 runs (35 atoms): 209 to 616 s each on 16 vCPUs (AMD EPYC).", "relaxation of the lowest candidates by B3LYP-D4 in C-PCM water, in PySCF, 4 runs (35 atoms): 251 to 732 s each on 16 vCPUs (AMD EPYC, Intel Xeon).", "search by a learned potential (OrbMol-v2) plus a model of solvation, 6 runs (11 to 35 atoms): 76 to 992 s each on 16 vCPUs (AMD EPYC, Intel Xeon).", "vibrations by B3LYP-D4 in C-PCM water, in PySCF, 5 runs (35 atoms): 1,223 to 1,475 s each on 32 vCPUs (AMD EPYC, Intel Xeon).", "def2-TZVPD single points in PySCF, in four functionals in SMD water, and in ωB97M-V also in C-PCM and a vacuum, 6 runs (35 atoms): 1,272 to 1,463 s each on 8 vCPUs (AMD EPYC, Intel Xeon).", "relaxation of the lowest candidates by B3LYP-D4 in C-PCM water, in PySCF (19 atoms): 281 s on 8 vCPUs (AMD EPYC).", "vibrations by B3LYP-D4 in C-PCM water, in PySCF (19 atoms): 412 s on 16 vCPUs (Intel Xeon).", "relaxation of the lowest candidates by B3LYP-D4 in C-PCM water, in PySCF, 7 runs (3 to 16 atoms): 17 to 155 s each on 4 vCPUs (AMD EPYC).", "vibrations by B3LYP-D4 in C-PCM water, in PySCF, 4 runs (3 to 16 atoms): 7 to 268 s each on 4 vCPUs (AMD EPYC, Intel Xeon).", "def2-TZVPD single points in PySCF, in four functionals in SMD water, and in ωB97M-V also in C-PCM and a vacuum, 5 runs (3 to 19 atoms): 18 to 623 s each on 4 vCPUs (AMD EPYC, Intel Xeon).", "search by a learned potential (OrbMol-v2) plus a model of solvation (3 atoms): 10 s on 4 vCPUs (AMD EPYC)."]}